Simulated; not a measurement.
{"formula": "Ba3Au4Al4", "space_group": "I-43m", "property": "orbital make-up of the electronic states", "method": {"name": "r²SCAN, with Löwdin's projections of the states", "program": "our DFT code", "known_error": "In our tests on 61 crystals, our DFT code and VASP agreed within 0.05 eV on a centre and 1 point on a share nine times in ten, but another choice of orbitals often changes a share by 10 to 60% of itself, and typically moves a centre by 0.1 eV, or by 0.3 for an early metal's d and 0.7 for a metal's p."}, "notes": ["Our DFT code projects the states on free atoms' orbitals, made orthogonal by Löwdin's method, and our own script averages over energy, so counts and shares are approximate.", "A shell's centre is the mean energy of the middle 80% of its filled states, over all its element's atoms, and its marks are the means around their 10% and 90% points. Its count includes its share of the bonds, so a formally empty shell has one too.", "Energies are from the Fermi level, and states are counted down to −12 eV, or −17 for Ba 5p and Al 3p. A shell may have gaps between its marks, so its centre is a mean and needn't be a level. Weight in a distant band can pull a mark far out, and the centre too.", "Densities of states are of both spins, and are converged to about 5%, except beside narrow peaks and in dips. Those at the Fermi level are averaged over about 0.1 eV, so beside a steep edge they take in its tail.", "The rest of the states lies in shells that aren't named, such as most elements' outer s, or in no orbital, as between the atoms. Most metals' empty p shells aren't projected on, so their neighbours' counts and shares take in part of that weight.", "The empty d shell of Ba is projected on for the shares, and not for the counts.", "The d shell of Ba is wide enough to take in part of the neighbours' states, so its weight at the Fermi level can be too high.", "These states are calculated without spin–orbit coupling, which would split Au 5d and Ba 5p."], "caution": "The crystal's structure or ground state is in some doubt; see the notes after the results.", "values": {"filled_shells": {"Ba 5p": {"electrons_per_atom": 6.0, "centre_eV": -13.9, "lower_mark_eV": -14.1, "upper_mark_eV": -13.1}, "Au 5d": {"electrons_per_atom": 9.7, "centre_eV": -5.07, "lower_mark_eV": -6.0, "upper_mark_eV": -4.4}, "Al 3p": {"electrons_per_atom": 2.6, "centre_eV": -2.91, "lower_mark_eV": -7.7, "upper_mark_eV": -0.2}}, "states_at_the_fermi_level_per_eV_per_atom": 1.09, "mean_states_per_eV_per_atom_in_ranges_from_the_fermi_level": {"−1.5 to 0 eV": 0.43, "−0.3 to 0 eV": 0.9, "0 to 0.3 eV": 0.55, "0 to 1.5 eV": 0.41}, "shares_at_the_fermi_level_percent": {"Ba 5d": 41, "Al 3p": 38, "Au 5d": 5, "the rest": 16}, "states_at_the_fermi_level_per_eV_per_atom_of_its_element": {"Ba 5d": 1.63, "Au 5d": 0.14, "Al 3p": 1.15}}, "structure": {"cell": {"a": 8.208}, "sites": [["Ba", "6b", 0, 0.5, 0.5], ["Au", "8c", 0.1876, 0.1876, 0.1876], ["Al", "8c", 0.3698, 0.3698, 0.3698]], "relaxed_in": "r²SCAN", "starting_structure": "a calculated one from the Alexandria database"}, "ground_state": {"method": "r²SCAN", "program": "our DFT code", "energy_above_hull_meV_per_atom": 58, "magnetic_order": "none"}, "notes_on_the_results": {"notes": ["Within 1.5 eV of the Fermi level the density of states, per eV and atom and averaged over about 0.1 eV, is highest (1.09) at the Fermi level. It stays above half of that from −0.33 to +0.13 eV. Within 1.5 eV of the Fermi level it is lowest (0.21) at −0.50 eV.", "The remaining notes are on the crystal's structure and ground state.", "Another structure of this formula, one built by analogy with a form of Ba₃Pt₄Al₄, in space group Cmcm, lies 50 meV per atom below the crystal."]}, "run_times": {"this_property": ["Our DFT code, r²SCAN single point with density of states, 2 runs (11 atoms, 6×6×6 k-mesh, 12×12×12 k-mesh for the density of states): 15 to 20 s each on 16 vCPUs (AMD EPYC).", "Of these, the runs added for the analysis of the shells (methods run: r²SCAN) used 4.0 vCPU-minutes.", "Of these, the runs added for the analysis of the Fermi level (methods run: r²SCAN) used 5.3 vCPU-minutes.", "A calculation may also rest on runs that weren't added for it."]}}